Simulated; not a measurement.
{"formula": "MgFeNi2C", "space_group": "P4/mmm", "property": "band gap", "method": {"name": "HSE06, without phonons or spin–orbit coupling", "program": "dft", "known_error": "In our tests HSE06 closed several narrow gaps, of up to 0.3 eV, and an optical one of 0.75 eV. A zero can also be false where the real crystal has a lower symmetry."}, "notes": ["The remaining notes are on the crystal's structure and ground state.", "r²SCAN puts the magnetic metals Cr, Fe and Co too low in energy beside many of their compounds, so one that has been made can seem unstable, most of all where that element is among its competing phases.", "r²SCAN can give a metal moments that are too large, or that the real one lacks, and can choose the wrong order."], "values": {"band_gap_eV": 0.0}, "structure": {"cell": {"a": 3.819, "c": 3.799}, "sites": [["Mg", "1a", 0, 0, 0], ["Fe", "1c", 0.5, 0.5, 0], ["Ni", "2e", 0, 0.5, 0.5], ["C", "1d", 0.5, 0.5, 0.5]], "relaxed_in": "r²SCAN", "starting_structure": "a calculated one from the Alexandria database"}, "ground_state": {"method": "r²SCAN", "program": "dft", "energy_above_hull_meV_per_atom": 85, "band_gap_eV": 0.0, "magnetic_order": "antiferromagnetic"}, "run_times": {"this_property": ["HSE06 single point with band energies (10 atoms, 175 k-points, bands at 9 k-points, spin-polarised): 38 s on 16 vCPUs (AMD EPYC).", "HSE06 single point (10 atoms, 175 k-points, spin-polarised): 38 s on 16 vCPUs (AMD EPYC).", "Together these used 20 vCPU-minutes."]}}